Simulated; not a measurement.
{"formula": "CuAlZrS4", "space_group": "Imma", "property": "Seebeck coefficient against doping and temperature", "of": {"carriers": "holes"}, "method": {"name": "Boltzmann equation at a constant relaxation time, on r²SCAN's bands with spin–orbit coupling", "program": "The DFT code and BoltzTraP2 26.3.1", "known_error": "In our tests on 18 doped crystals with gaps under 1 eV in r²SCAN, it missed 76 measured coefficients by 24 μV/K in the median, and nine in ten by under 100."}, "notes": ["BoltzTraP2 interpolated the bands from 193 k-points that symmetry leaves distinct, and misses further points near the edges by about 2 meV.", "The undoped values hang on the gap, and the coefficient above all on the assumption that electrons and holes have the same relaxation time.", "Each mass is that of one parabolic band with as many holes and the same conductivity or Seebeck coefficient. Those are of the holes alone, and count the undoped crystal's own among them.", "The values without an axis are for grains of all orientations side by side.", "While one sign of carrier conducts, the coefficient depends on how the relaxation time changes with energy, and not on its length. The second set of values has scattering in proportion to the density of states, which in doped crystals missed measurements by more, nearly always falling short, and sometimes had the wrong sign.", "The highest power factor is sought among the dopings of 10¹⁷ to 10²¹ per cm³ that give the coefficient the carriers' own sign, and leave the Fermi level within 0.5 eV of the gap.", "Doping only moves the Fermi level in the static crystal's bands, which is crude at 10²¹ per cm³. Phonon drag and polarons are left out, and whether the crystal can be so doped or so heated isn't calculated.", "The remaining notes are on the crystal's structure and ground state.", "r²SCAN puts Cu's and Ag's filled d levels too high, so such a compound's gap is typically 0.6 to 1.1 eV too narrow, and can close."], "caution": "Some of these results are doubtful; see the notes after them.", "structure": {"cell": {"a": 7.148, "b": 7.246, "c": 10.286}, "sites": [["Cu", "4e", 0, 0.25, 0.633], ["Al", "4c", 0.25, 0.25, 0.25], ["Zr", "4a", 0, 0, 0], ["S", "8h", 0, 0.0229, 0.2498], ["S", "8i", 0.2497, 0.25, 0.4929]], "relaxed_in": "r²SCAN", "starting_structure": "a calculated one from the Alexandria database"}, "values": {"net_doping_per_cm3": [1e+18, 1e+19, 1e+20, 1e+21], "seebeck_coefficient_microvolt_per_K": {"300 K": [465, 355, 187, 55], "600 K": [-39, 208, 266, 102], "900 K": [-41, 11, 252, 137]}, "seebeck_coefficient_with_scattering_by_density_of_states_microvolt_per_K": {"300 K": [2, 217, 101, 25], "600 K": [-200, -192, 130, 51], "900 K": [-141, -148, -74, 67]}, "seebeck_coefficient_by_axis_microvolt_per_K": {"a": {"300 K": [445, 368, 187, 45], "600 K": [-97, 141, 254, 87], "900 K": [-91, -50, 213, 120]}, "b": {"300 K": [486, 356, 191, 64], "600 K": [6, 259, 281, 119], "900 K": [-25, 38, 281, 158]}, "c": {"300 K": [475, 337, 182, 59], "600 K": [57, 280, 268, 104], "900 K": [63, 118, 278, 135]}}, "conductivity_over_relaxation_time_1e18_per_ohm_m_s": {"300 K": [0.044, 0.39, 3.8, 32], "600 K": [0.55, 0.58, 3.4, 29], "900 K": [2.0, 1.9, 3.3, 25]}, "conductivity_over_relaxation_time_by_axis_1e18_per_ohm_m_s": {"a": {"300 K": [0.056, 0.5, 5.1, 38], "600 K": [0.9, 0.83, 4.4, 33], "900 K": [3.2, 2.9, 4.2, 28]}, "b": {"300 K": [0.033, 0.31, 2.9, 28], "600 K": [0.38, 0.44, 2.8, 27], "900 K": [1.5, 1.5, 2.9, 24]}, "c": {"300 K": [0.042, 0.38, 3.4, 29], "600 K": [0.37, 0.47, 3.1, 27], "900 K": [1.3, 1.3, 2.9, 23]}}, "undoped_seebeck_coefficient_microvolt_per_K": {"300 K": -171, "600 K": -66, "900 K": -46}, "undoped_seebeck_coefficient_with_scattering_by_density_of_states_microvolt_per_K": {"300 K": -361, "600 K": -196, "900 K": -140}, "undoped_seebeck_coefficient_by_axis_microvolt_per_K": {"a": {"300 K": -245, "600 K": -119, "900 K": -95}, "b": {"300 K": -102, "600 K": -27, "900 K": -31}, "c": {"300 K": -55, "600 K": 25, "900 K": 57}}, "undoped_conductivity_over_relaxation_time_1e18_per_ohm_m_s": {"300 K": 0.025, "600 K": 0.57, "900 K": 2.0}, "undoped_conductivity_over_relaxation_time_by_axis_1e18_per_ohm_m_s": {"a": {"300 K": 0.043, "600 K": 0.95, "900 K": 3.2}, "b": {"300 K": 0.016, "600 K": 0.39, "900 K": 1.6}, "c": {"300 K": 0.018, "600 K": 0.38, "900 K": 1.3}}, "undoped_carriers_of_each_sign_per_cm3": {"300 K": 1.6e+17, "600 K": 4.5e+18, "900 K": 2e+19}, "fermi_level_below_the_valence_band_top_eV": {"300 K": [-0.08, -0.02, 0.05, 0.2], "600 K": [-0.16, -0.12, 0.0, 0.18], "900 K": [-0.2, -0.18, -0.07, 0.15]}, "conductivity_mass_in_electron_masses": {"300 K": [0.71, 0.72, 0.74, 0.89], "600 K": [0.81, 0.81, 0.83, 0.98], "900 K": [0.95, 0.95, 0.97, 1.1]}, "seebeck_mass_in_electron_masses": {"300 K": [1.5, 1.6, 1.8, 1.9], "600 K": [1.8, 1.8, 1.9, 1.8], "900 K": [1.8, 1.8, 1.8, 1.8]}, "highest_power_factor_over_relaxation_time_1e10_W_per_m_K2_s": {"300 K": 15, "600 K": 34, "900 K": 48}, "doping_at_that_power_factor_per_cm3": {"300 K": 2e+20, "600 K": 4e+20, "900 K": 7e+20}, "seebeck_coefficient_at_that_power_factor_microvolt_per_K": {"300 K": 134, "600 K": 155, "900 K": 164}, "gap_of_these_bands_eV": 0.2}, "ground_state": {"method": "r²SCAN", "program": "dft", "energy_above_hull_meV_per_atom": 46, "magnetic_order": "none"}, "notes_on_the_results": {"notes": ["The undoped crystal's own electrons and holes change the coefficient by 10 μV/K or more up to 10¹⁸ per cm³ at 300 K, up to 10¹⁹ at 600 K and up to 10²⁰ at 900 K, and the second set's often at heavier doping and lower temperature too. Those values, of which some even have their sign reversed, hang on the gap, and on giving electrons and holes the same relaxation time. r²SCAN usually makes a gap too narrow. HSE06 gives these bands a gap of 0.86 eV.", "The bands have a gap of 0.20 eV, against a gap of 0.21 eV without spin–orbit coupling.", "Within 0.3 eV of their top, the valence bands have maxima at Γ (one valley) and at Γ (one valley, shared by 2 bands, 0.06 eV lower)."]}, "run_times": {"this_property": ["r²SCAN+SOC single point with band energies, 4 runs (14 atoms, 4×4×4 k-mesh): from 23 s (bands at 21 k-points) to 43 s (bands at 86 k-points) on 16 vCPUs, summing to 2.0 min.", "BoltzTraP2, band interpolation and Boltzmann transport (14 atoms, 10 bands, 193 irreducible k-points): 13 s on 4 vCPUs (AMD EPYC).", "BoltzTraP2, band interpolation and search for valleys (14 atoms, 10 bands, 193 irreducible k-points): 9 s on 4 vCPUs (AMD EPYC).", "Together these used 33 vCPU-minutes."]}}